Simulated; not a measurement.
{"formula": "Sr2BiInO6", "space_group": "P2_1/c", "property": "refractive index and optical absorption", "method": {"name": "r²SCAN by independent particles, moved to HSE06's gap, without excitons, local fields, phonons or spin–orbit coupling", "program": "dft", "known_error": "In our tests on 54 crystals with direct gaps over 1.2 eV, it missed the refractive index measured below the gap by 3% on average, while Abbe numbers were about a quarter too high, and absorption near the edge was often only half the measured."}, "notes": ["If p, d or f levels of Bi form a band edge, spin–orbit coupling mixes them, which can brighten a weak or forbidden transition, though not one that parity forbids.", "The onsets share the error of HSE06's gap. In our tests on 31 oxides and halides of Zn, Cd, Ga, In, Ge, Sn or Sb, HSE06's gap was nearly always narrower than the measured one, by 0.55 eV on average.", "The remaining notes are on the crystal's structure and ground state.", "The gap of an oxide of Zn, Cd, In or tetravalent Sn in r²SCAN is often half the real one."], "caution": "The crystal's structure or ground state is in some doubt; see the notes after the results.", "values": {"refractive_index_at_long_wavelengths": 2.14, "electronic_permittivity": 4.57, "refractive_index_at_589_nm": 2.31, "refractive_index_at_589_nm_by_polarisation": {"along c": 2.3, "along b": 2.3, "perpendicular to the bc plane": 2.31}, "birefringence_at_long_wavelengths": 0.014, "birefringence_at_589_nm": 0.011, "abbe_number": null, "onset_of_direct_absorption_at_1_per_μm_eV": 2.54, "onset_above_band_gap_eV": 0.34, "onset_of_direct_absorption_at_10_per_μm_eV": 2.82, "direct_absorption_at_589_nm_per_μm": 0, "efficiency_of_an_ideal_solar_cell_0.5_μm_thick_by_direct_absorption_percent": 10.3}, "structure": {"cell": {"a": 5.822, "b": 5.909, "c": 10.103, "beta": 125.15}, "sites": [["Sr", "4e", 0.2604, 0.0422, 0.7506], ["Bi", "2a", 0, 0, 0], ["In", "2d", 0.5, 0, 0.5], ["O", "4e", 0.1608, 0.0275, 0.2467], ["O", "4e", 0.249, 0.7119, 0.0464], ["O", "4e", 0.334, 0.2047, 0.0443]], "relaxed_in": "r²SCAN", "starting_structure": "a calculated one from the Alexandria database"}, "ground_state": {"method": "r²SCAN", "program": "dft", "energy_above_hull_meV_per_atom": 0, "magnetic_order": "none"}, "notes_on_the_results": {"notes": ["Every transition is moved up by 0.62 eV, which makes the least direct gap 2.20 eV, as in HSE06. That is also its band gap.", "The transition across r²SCAN's least direct gap, at Γ, is forbidden or nearly so: its Kane energy 2|p|²/m is under 0.01 eV. The first transition at that point whose mean Kane energy is 1 eV or more lies 0.35 eV higher.", "Direct absorption that is under 1 per μm, but can still matter in a thick piece, begins at the least direct gap of 2.20 eV.", "The polarisations' onsets lie close together: their spread, from where one reaches 1 per μm to where all do, is 0.07 eV.", "Up to 9 eV, the mean ε₂, smoothed, has peaks of 3.4 at 4.0 eV and 4.6 at 7.4 eV.", "The mean index rises by 0.3213 from 656 to 486 nm, for an Abbe number of 4.1, which doesn't count, since the crystal absorbs at or near those wavelengths.", "Sunlight (AM1.5G) offers 10.6 mA/cm² above the band gap of 2.20 eV, of which a film 500 nm thick on a mirror, with no reflection at its front, absorbs 5.9. With only the radiative loss of a perfect absorber with that gap, a film's efficiency would be 10.3%.", "The remaining notes are on the crystal's structure and ground state.", "Learned potentials relaxed some other structures of this formula and put them higher, and DFT didn't calculate them, so one may still be lower."]}, "run_times": {"this_property": ["HSE06 single point with band energies (20 atoms, 36 k-points, bands at 6 k-points): 36 s on 16 vCPUs (AMD EPYC).", "r²SCAN single point with independent-particle optics, 2 runs (20 atoms, 75 k-points): 26 s (1 k-point for the optics, 49 empty bands) and 6.5 min (81 empty bands) on 4 vCPUs (AMD EPYC).", "Together these used 37 vCPU-minutes."]}}